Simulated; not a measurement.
{"formula": "C12H19BiCl2N2", "space_group": "P-1", "property": "effective masses", "method": {"name": "r²SCAN+rVV10 without spin–orbit coupling or phonons, as the bare bands' conductivity masses, averaged over each edge's carriers at 300 K", "program": "The DFT code and BoltzTraP2 26.3.1"}, "notes": ["A carrier's mass is the harmonic mean over directions.", "The distance to the next band is the least at one k-point, among the states within 0.1 eV of the edge.", "A density-of-states mass gives the effective density of states at 300 K, and can lie under the conductivity mass where a band isn't parabolic.", "Spin–orbit coupling on its heavy atoms can change the masses markedly.", "Coordinates of k are in the reciprocal axes of the conventional cell.", "The remaining notes are on the crystal's structure and ground state.", "Without spin–orbit coupling, the gap in r²SCAN+rVV10 of a compound of Pb, Bi or Po can be far wider than the real one, as it is in PbTe and Bi₂Te₃.", "With spin–orbit coupling a gap in r²SCAN+rVV10 is usually too narrow, so it needn't be nearer the real one than the gap without."], "structure": {"cell": {"a": 8.143, "b": 10.122, "c": 10.248, "alpha": 66.32, "beta": 75.54, "gamma": 82.54}, "sites": [["N", "2i", 0.2095, 0.2253, 0.4335], ["N", "2i", 0.2822, 0.3389, 0.8356], ["H", "2i", 0.0069, 0.1466, 0.393], ["H", "2i", 0.032, 0.8396, 0.4331], ["H", "2i", 0.0327, 0.6819, 0.5922], ["H", "2i", 0.0614, 0.2295, 0.961], ["H", "2i", 0.0717, 0.4732, 0.8706], ["H", "2i", 0.2156, 0.441, 0.987], ["H", "2i", 0.2125, 0.9072, 0.0808], ["H", "2i", 0.2261, 0.3969, 0.2306], ["H", "2i", 0.2425, 0.7274, 0.9711], ["H", "2i", 0.2396, 0.1644, 0.0415], ["H", "2i", 0.2534, 0.0041, 0.4649], ["H", "2i", 0.2726, 0.8051, 0.7026], ["H", "2i", 0.2804, 0.2234, 0.2212], ["H", "2i", 0.2708, 0.5581, 0.7993], ["H", "2i", 0.4233, 0.3084, 0.2668], ["H", "2i", 0.4283, 0.0971, 0.4543], ["H", "2i", 0.4734, 0.577, 0.2475], ["H", "2i", 0.4848, 0.3074, 0.9415], ["H", "2i", 0.4785, 0.7655, 0.1957], ["C", "2i", 0.027, 0.2114, 0.4514], ["C", "2i", 0.1974, 0.2037, 0.938], ["C", "2i", 0.2052, 0.4603, 0.876], ["C", "2i", 0.2273, 0.943, 0.9635], ["C", "2i", 0.2262, 0.0896, 0.8751], ["C", "2i", 0.2435, 0.8412, 0.9011], ["C", "2i", 0.243, 0.1325, 0.7254], ["C", "2i", 0.2589, 0.8843, 0.7515], ["C", "2i", 0.2603, 0.031, 0.6628], ["C", "2i", 0.2897, 0.2928, 0.2782], ["C", "2i", 0.2921, 0.0829, 0.4993], ["C", "2i", 0.4648, 0.325, 0.8336], ["Bi", "2i", 0.2464, 0.3678, 0.5828], ["Cl", "2i", 0.0878, 0.6201, 0.2935], ["Cl", "2i", 0.4186, 0.683, 0.5144]], "relaxed_in": "r²SCAN+rVV10", "starting_structure": "a measured one from the Crystallography Open Database"}, "values": {"electron_mass_mₑ": 4.2, "electron_masses_by_direction_mₑ": {"at 16° from [11−1]": 2.1, "at 17° from a": 5.4, "at 10° from [011]": 21}, "electron_density_of_states_mass_mₑ": 4.8, "effective_density_of_conduction_states_at_300_K_per_cm3": 2.6e+20, "conduction_bottom_at": "zone-boundary point k = (0, 0.5, 0.5)", "distance_to_the_next_conduction_band_eV": 0.07, "hole_mass_mₑ": 7.6, "hole_masses_by_direction_mₑ": {"at 24° from [1−11]": 5.0, "at 6° from [11−1]": 5.9, "at 10° from [011]": 36}, "hole_density_of_states_mass_mₑ": 6.3, "effective_density_of_valence_states_at_300_K_per_cm3": 4e+20, "valence_top_at": "zone-boundary point k = (0, 0.5, 0)", "distance_to_the_next_valence_band_eV": 0.02}, "ground_state": {"method": "r²SCAN+rVV10", "program": "dft", "energy_above_hull_meV_per_atom": 164, "magnetic_order": "none"}, "notes_on_the_results": {"on_the_method": {"known_error": "We have no test on crystals of molecules or on bands as narrow as its electrons' and holes', whose masses depend strongly on the functional, and whose real carriers often hop as small polarons."}}, "run_times": {"this_property": ["r²SCAN+rVV10 single point with band energies, 5 runs (72 atoms, 12 k-points): from 36 s (bands at 42 k-points) to 1.9 min (bands at 320 k-points) on 16 vCPUs (Intel Xeon), summing to 6.0 min.", "BoltzTraP2, band interpolation and Boltzmann transport (72 atoms, 10 bands, 413 irreducible k-points): 7 s on 4 vCPUs (AMD EPYC).", "Together these used 96 vCPU-minutes."]}}